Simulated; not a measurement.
{"formula": "SrV2O6", "space_group": "C2/m", "property": "point defect", "of": {"defect": "V vacancy"}, "method": {"name": "r²SCAN supercell at one k-point, searched from several starting structures in PBEsol, corrected for its size, and set against HSE06's band edges", "program": "VASP 6.6.1, with our DFT code for the band edges and the permittivity, and pydefect 0.10.1 for the correction"}, "notes": ["Charges from +3 to −5 were calculated, in a supercell of 72 atoms whose images lie 9.8 Å apart. There, at one mean-value k-point, away from Γ, VASP relaxed 60 defect structures with PBEsol, and then, with r²SCAN, the best at each charge that the defect held. A relaxation stops, often at its first step in the second functional, once it is predicted to gain under 4 meV more in the first or 8 meV in the second, and that gain is counted. One that runs out of steps may have up to 50 meV left. The size correction (after Kumagai and Oba) uses a static permittivity of 9 to 32 by axis.", "Each charge's spin was chosen at a k-point that splits degenerate levels, and in PBEsol unless another came close there, so a higher one may be the true one. Only the nearest neighbours are listed, so longer bonds may be left out.", "The remaining notes are on the crystal's structure and ground state.", "In our tests on thirteen oxides of pentavalent V, the gap in r²SCAN was from 13% narrower than the measured one to 30% wider, and more often wider."], "caution": "Some of these results are doubtful; see the notes after them.", "values": {"stable_charges": null, "transition_levels": null, "formation_energy_with_fermi_level_at_valence_band_top_eV": null, "formation_energy_with_fermi_level_in_mid_gap_eV": null}, "structure": {"cell": {"a": 9.298, "b": 3.635, "c": 7.397, "beta": 109.35}, "sites": [["Sr", "2a", 0, 0, 0], ["V", "4i", 0.1858, 0, 0.6307], ["O", "4i", 0.0244, 0, 0.6794], ["O", "4i", 0.3019, 0, 0.4355], ["O", "4i", 0.3184, 0, 0.8488]], "relaxed_in": "r²SCAN", "starting_structure": "a calculated one from the Alexandria database"}, "ground_state": {"method": "r²SCAN", "program": "our DFT code", "energy_above_hull_meV_per_atom": 33, "magnetic_order": "none"}, "notes_on_the_results": {"notes": ["The perfect crystal gains by a distortion that a defect or a carrier set off in another calculation, so it is probably unstable at 0 K, and these numbers are for the undistorted form.", "The band edges are HSE06's, by our DFT code, 4.0 eV apart. Aligned by the mean electrostatic potential, HSE06's valence-band top lies 0.67 eV below r²SCAN's, and its conduction-band bottom 0.52 eV above r²SCAN's, whose gap is 2.80 eV with the supercell's settings. Unless it is said below, a deep level stays put while those edges move, so its depth changes by that edge's shift.", "The defect's levels aren't settled, since at a charge of −3 the whole cell rearranged. Started from the same rearrangement, the perfect supercell gains nothing that matters in PBEsol, so the rearrangement is the defect's own, and reaches too far for this cell.", "The study goes on without counting those runs of the defect, so none of the numbers below is settled. As the Fermi level rises through the gap, the defect's charge goes from +3 to +2, then 0, then −1, then −2, then −4, then −5. (+3/+2) lies 0.60 eV above the valence-band top and 3.39 eV below the conduction-band bottom. (+2/0) lies 1.30 eV above the valence-band top and 2.70 eV below the conduction-band bottom. It takes more than one electron at once (negative U), and there the charge +1 lies 0.69 eV higher. (0/−1) lies 1.51 eV above the valence-band top and 2.49 eV below the conduction-band bottom. (−1/−2) lies 2.53 eV above the valence-band top and 1.46 eV below the conduction-band bottom. (−2/−4) lies 3.50 eV above the valence-band top and 0.50 eV below the conduction-band bottom. It takes more than one electron at once (negative U), and there the charge −3 lies 0.33 eV higher. (−4/−5) lies 3.52 eV above the valence-band top and 0.48 eV below the conduction-band bottom.", "At a charge of −5, one Sr atom nearby moves 1.0 Å towards the site, and then has 6 O at 2.29 to 2.64 Å, while one other Sr atom moves 0.6 Å. At a charge of −4, with one unpaired electron and 91% of the atoms' spin on one O, its 4 nearest O (at first 1.66 to 1.90 Å away) move by up to 0.6 Å outwards. At a charge of −2, with one unpaired electron and 94% of the atoms' spin on two O, one O atom nearby moves 1.4 Å, and then has 1 O at 1.37 Å, while one other O atom moves 0.9 Å away from the site. At a charge of −1, with two unpaired electrons and 95% of the atoms' spin on two O, its 4 nearest O (at first 1.66 to 1.90 Å away) move by up to 0.2 Å outwards and 0.5 Å inwards, and two O have formed a bond of 1.22 Å. At a charge of 0, with one unpaired electron and 84% of the atoms' spin on two O, one O atom nearby moves 1.5 Å, and then has 2 O at 1.32 to 1.40 Å, while one other O atom moves 0.8 Å.", "Formation energy, not settled: 4.82 eV with the Fermi level in mid-gap (2.11 eV at the valence-band top and −0.11 eV at the conduction-band bottom), under the conditions of growth that favour the defect most, with a chemical potential, counted from the element at 0 K, of −5.92 eV for V, in equilibrium with O₂ gas at 1000 K and 1 bar and solid V₂O₅ from our own calculations. Under the conditions that favour it least, it costs 0.43 eV more. Where the energy is below zero, the defect would form until it had moved the Fermi level. These energies put the crystal 29 meV per atom above its competing phases of other formulas, which is within the functional's error, so it is taken as level with them, which narrows the chemical potentials' range or fixes them.", "At a charge of 0 the defect can capture an electron from the conduction-band bottom, which frees 2.49 eV. Its luminescence isn't settled, since with the atoms held the charge of −1 didn't stay on the defect, so these numbers are only for information. The atoms then move, by 11.6 amu^½ Å in mass-weighted distance, and give 2.12 eV to phonons, so the emission peaks at 0.37 eV. Of that relaxation, 0.19 eV is the correction for the cell's size, mostly for the ions' polarisation beyond it. The motion and its forces are only those within the cell. By the forces that set off that motion, the phonons' mean energy is 16 meV, and so the Huang–Rhys factor is 129. That makes the band 0.44 eV wide at half its height in the cold, and 0.79 eV at 300 K. The two states' parabolas cross 0.02 eV up, which is the classical barrier to capture without light. Any error in HSE06's gap passes into these energies.", "At a charge of +3, +1, −1, −3 and −4 at least one starting structure didn't settle, or rearranged the whole cell, and is left out. At a charge of −3 or above, the vacancy's holes can bond the anions around it in many ways. So further starting structures brought those anions together, or moved one towards the empty site. The most promising new structures, if any, were also relaxed in r²SCAN, and count where it finds them clearly lower. A still lower one isn't ruled out. At a charge of −5 the correction for the cell's size is 3.5 eV. It takes the charge as a point, and hasn't been tested here at so high a charge, so what rests on that state is less sure than usual.", "These further numbers aren't settled. Another state at a charge of −3 isn't counted, since the whole cell rearranged. If it is counted, then by r²SCAN's own states, at +3, +2, +1, 0, −1, −2, −3, −4 and −5, (−2/−3) lies 0.97 eV below the conduction-band bottom, and (−3/−5) lies 0.25 eV below the conduction-band bottom.", "The remaining notes are on the crystal's structure and ground state.", "The crystal lies 33 meV per atom above another structure of this formula, a measured one (COD 1540209) in space group Pnma."], "on_the_method": {"known_error": "This sort of defect wasn't checked systematically, but donors' levels deeper than 0.1 eV were 0.4 eV from measured ones on average, and anion vacancies' 0.6 eV; formation energies were 0.5 eV off for Schottky and Frenkel pairs, nearly all in halides, and a like calculation of neutral oxygen vacancies was 0.8 eV off."}}, "run_times": {"this_property": ["Our DFT code, r²SCAN single point (9 atoms, 100 k-points): 10 s on 4 vCPUs (Intel Xeon).", "Our DFT code, HSE06 single point with band energies (9 atoms, 100 k-points, bands at 2 k-points): 44 s on 16 vCPUs (AMD EPYC).", "Our DFT code, r²SCAN single point with band energies (9 atoms, 192 k-points, bands at 4 k-points): 12 s on 4 vCPUs (Intel Xeon).", "Our DFT code, r²SCAN DFPT Γ-point phonons, permittivity and Born charges with their ground state (9 atoms, 120 k-points, further k-points of its own for the field's response): 17 s on 16 vCPUs (AMD EPYC).", "pydefect, finite-size charge corrections, 70 runs: 2 to 4 s each on 4 vCPUs, summing to 3.2 min.", "Its runs, timed or not, include those on the perfect crystal, and any on an element, but not those behind its hull of competing phases."]}}